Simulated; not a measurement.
{"material": "amorphous P₀.₆Hf₀.₄O₁.₉₇N₀.₂₂ on 4H-SiC", "family": "amorphous insulators on GaN and silicon carbide", "design": {"channel": "4H-SiC", "host": "P", "guest": "Hf", "share": 0.4, "nitrogen": 0.1}, "what": "one cell of amorphous P₀.₆Hf₀.₄O₁.₉₇N₀.₂₂", "formula": "Hf14N7O70P21", "method": "Quenched from the melt with the learned potential PET-MAD, which also gave the vibrations, and relaxed with its cell in r²SCAN (our DFT code). The gap with vibrations is from one snapshot, so its difference from the gap at rest is noisy. A gap is at Γ. It passes over one filled level for every 20 anions, and up to as many empty ones that are spread over fewer than ten atoms. The optical permittivity is from r²SCAN in VASP.", "check_against_measurements": {"summary": "Barriers for holes were compared with 18 photoemission values from three groups, mostly of simple oxides on GaN. A change of insulator within one group's values was 0.63 eV off, against 1.03 eV for predicting no change, but among the metal oxides alone it was hardly better than predicting no change. Barriers for electrons failed the same check (1.6 eV off, no better than no change), and oxynitrides, the interface's own dipole and the other properties are unchecked.", "properties": {"barrier for holes": {"bar": "missed, with an error in a change of 0.63 eV, where 0.5 was allowed and predicting no change gives 1.03", "least_change_taken_as_resolved": "0.65 eV"}}, "failed": {"barrier for electrons": "an error in a change of 1.63 eV, against a bar of 0.50 and 1.60 for predicting no change"}}, "known_limit": "Against 12 measured cases on GaN and SiC, ten of this method's conduction edges were within about 0.8 eV, as often high as low. MgO's was about 3 eV too low, and that of an oxide of Al and Ti 1.5 eV too high. So a change in the barrier for electrons between insulators was no better than predicting none.", "caveats": ["By our own rule, a cell is partly crystallised if its cations' strongest Bragg peak is over half a perfect crystal's. Glassy ones have 0.15 to 0.4 of it, and some lie between.", "The hybrid's gaps of these glasses can miss those of real films by about 2 eV either way. Silica's is 9.9 eV against a measured 8.9 (Afanas'ev and Stesmans, 2000), and MgO's barriers on GaN are 2.3 eV for holes and 0.1 for electrons, against a measured 1.2 and 2.8 (Supardan and colleagues, 2019)."], "quench_ps": 14.1, "partly_crystallised": false, "density_g_cm3": 4.135, "optical_permittivity_zz": 2.703, "gap_ev": {"r2scan": 4.678, "hse06": 5.718, "dielectric_dependent_pbe0": 7.633, "dielectric_dependent_pbe0_with_vibrations": 7.439}, "cations": {"Hf": {"anions_around": 5.929, "median_bond_angstrom": 2.086}, "P": {"anions_around": 3.81, "median_bond_angstrom": 1.545}}, "largest_force_left_ev_angstrom": 0.044, "structure_from_learned_potential": {"lattice_angstrom": [[12.146, 0.0, 0.0], [0.0, 12.146, 0.0], [0.0, 0.0, 12.146]], "sites_fractional": [["O", 0.5621, 0.2816, 0.4151], ["O", 0.7536, 0.4163, 0.4947], ["O", 0.7335, 0.9993, 0.5748], ["O", 0.1012, 0.0931, 0.1954], ["P", 0.5512, 0.8439, 0.9189], ["P", 0.9233, 0.374, 0.1887], ["Hf", 0.6037, 0.3874, 0.5434], ["P", 0.1214, 0.2079, 0.2369], ["O", 0.3932, 0.5595, 0.0934], ["O", 0.9993, 0.3736, 0.5872], ["N", 0.5212, 0.1385, 0.8261], ["P", 0.9232, 0.1557, 0.473], ["O", 0.9253, 0.1094, 0.7775], ["O", 0.9317, 0.595, 0.5186], ["O", 0.6486, 0.3079, 0.8459], ["P", 0.7025, 0.1205, 0.5778], ["Hf", 0.8201, 0.9061, 0.4517], ["O", 0.0378, 0.3033, 0.1979], ["N", 0.4113, 0.893, 0.6396], ["Hf", 0.0485, 0.9987, 0.0626], ["O", 0.4417, 0.5684, 0.2816], ["Hf", 0.532, 0.6495, 0.1371], ["O", 0.4904, 0.1635, 0.2673], ["P", 0.2179, 0.5118, 0.8213], ["O", 0.9517, 0.1248, 0.0643], ["O", 0.546, 0.2811, 0.6687], ["P", 0.5711, 0.8165, 0.3512], ["O", 0.6994, 0.0955, 0.1505], ["O", 0.6602, 0.8364, 0.435], ["O", 0.4977, 0.4908, 0.4848], ["O", 0.5037, 0.6657, 0.6196], ["O", 0.2346, 0.2459, 0.198], ["O", 0.7923, 0.0543, 0.9247], ["P", 0.5967, 0.6146, 0.697], ["O", 0.8411, 0.8398, 0.298], ["O", 0.652, 0.8282, 0.85], ["N", 0.8953, 0.0513, 0.4118], ["O", 0.2612, 0.3897, 0.7865], ["O", 0.8231, 0.3577, 0.7438], ["P", 0.2688, 0.1413, 0.9268], ["P", 0.3079, 0.9141, 0.1429], ["P", 0.2183, 0.4706, 0.3674], ["O", 0.5485, 0.7681, 0.0212], ["O", 0.3089, 0.2366, 0.9945], ["O", 0.2166, 0.752, 0.7528], ["N", 0.2452, 0.4807, 0.2403], ["O", 0.0939, 0.4494, 0.3982], ["O", 0.3626, 0.0508, 0.9216], ["P", 0.3673, 0.4954, 0.2008], ["O", 0.8316, 0.2904, 0.1715], ["P", 0.5987, 0.2183, 0.7632], ["P", 0.7687, 0.3634, 0.8575], ["O", 0.8592, 0.6968, 0.1499], ["O", 0.8305, 0.1874, 0.5705], ["O", 0.2632, 0.1829, 0.8025], ["O", 0.2591, 0.5768, 0.4247], ["O", 0.6987, 0.1512, 0.7161], ["P", 0.5834, 0.1746, 0.3533], ["Hf", 0.9428, 0.2505, 0.695], ["O", 0.4649, 0.7731, 0.407], ["O", 0.7012, 0.6818, 0.6845], ["P", 0.8518, 0.8196, 0.176], ["O", 0.9035, 0.4432, 0.2912], ["Hf", 0.8047, 0.7601, 0.7895], ["O", 0.1281, 0.2002, 0.3613], ["O", 0.193, 0.8966, 0.1034], ["O", 0.9361, 0.269, 0.414], ["P", 0.2015, 0.2829, 0.7474], ["O", 0.9511, 0.8827, 0.1302], ["N", 0.4265, 0.9756, 0.6073], ["O", 0.2191, 0.2687, 0.6261], ["P", 0.9557, 0.7008, 0.5846], ["Hf", 0.6198, 0.9639, 0.1385], ["O", 0.8322, 0.6869, 0.926], ["O", 0.0833, 0.2827, 0.7847], ["Hf", 0.8071, 0.171, 0.0521], ["O", 0.9331, 0.6825, 0.7083], ["O", 0.3034, 0.6693, 0.6008], ["O", 0.1659, 0.0857, 0.9609], ["P", 0.4926, 0.082, 0.9371], ["Hf", 0.3878, 0.2248, 0.1493], ["O", 0.2678, 0.3704, 0.4299], ["Hf", 0.414, 0.6211, 0.459], ["Hf", 0.1222, 0.301, 0.4902], ["Hf", 0.8126, 0.5763, 0.0411], ["O", 0.8443, 0.9193, 0.775], ["O", 0.5036, 0.1537, 0.0403], ["O", 0.0956, 0.7038, 0.5802], ["O", 0.7452, 0.8654, 0.1187], ["Hf", 0.395, 0.7069, 0.7531], ["O", 0.7575, 0.4764, 0.9045], ["O", 0.6606, 0.5679, 0.0975], ["P", 0.8848, 0.0125, 0.8489], ["N", 0.5473, 0.9668, 0.9759], ["N", 0.9113, 0.8091, 0.5396], ["O", 0.9261, 0.455, 0.0915], ["O", 0.0241, 0.1628, 0.5596], ["Hf", 0.9071, 0.4422, 0.4588], ["O", 0.4232, 0.3793, 0.1826], ["O", 0.1625, 0.5545, 0.7052], ["O", 0.378, 0.8178, 0.163], ["O", 0.3488, 0.0285, 0.1565], ["O", 0.6027, 0.7306, 0.2628], ["O", 0.8311, 0.2868, 0.9337], ["O", 0.5508, 0.925, 0.2853], ["P", 0.1888, 0.6746, 0.6589], ["O", 0.9819, 0.9643, 0.9139], ["O", 0.3273, 0.5743, 0.8262], ["O", 0.1401, 0.5097, 0.9113], ["O", 0.6185, 0.4948, 0.6737], ["O", 0.538, 0.6312, 0.808], ["O", 0.4426, 0.8293, 0.8539]]}, "structure_after_r2scan": {"lattice_angstrom": [[11.922, 0.186, 0.079], [0.186, 11.653, 0.091], [0.079, 0.091, 12.629]], "sites_fractional": [["O", 0.5413, 0.2758, 0.404], ["O", 0.7501, 0.401, 0.4895], ["O", 0.7131, 0.0194, 0.5526], ["O", 0.0732, 0.086, 0.2209], ["P", 0.5543, 0.8379, 0.9136], ["P", 0.9148, 0.3664, 0.198], ["Hf", 0.5962, 0.3737, 0.5354], ["P", 0.1194, 0.2009, 0.2428], ["O", 0.3851, 0.5629, 0.1066], ["O", 0.9967, 0.3674, 0.5868], ["N", 0.5445, 0.1292, 0.8219], ["P", 0.944, 0.1429, 0.4798], ["O", 0.9489, 0.1038, 0.7891], ["O", 0.9247, 0.5923, 0.5187], ["O", 0.6358, 0.3299, 0.8216], ["P", 0.7148, 0.1473, 0.5718], ["Hf", 0.809, 0.9046, 0.4463], ["O", 0.0383, 0.3084, 0.2111], ["N", 0.3995, 0.8991, 0.6293], ["Hf", 0.059, 0.9937, 0.0767], ["O", 0.4321, 0.5643, 0.2883], ["Hf", 0.5147, 0.669, 0.1442], ["O", 0.5115, 0.1573, 0.247], ["P", 0.2162, 0.5225, 0.8256], ["O", 0.9747, 0.1373, 0.0507], ["O", 0.5292, 0.276, 0.6641], ["P", 0.5667, 0.8134, 0.3614], ["O", 0.6995, 0.0827, 0.1535], ["O", 0.6545, 0.8195, 0.4466], ["O", 0.491, 0.4887, 0.4841], ["O", 0.5098, 0.6753, 0.6129], ["O", 0.2267, 0.2205, 0.1787], ["O", 0.8128, 0.0423, 0.9305], ["P", 0.6006, 0.6113, 0.6852], ["O", 0.8255, 0.8452, 0.2961], ["O", 0.6605, 0.8255, 0.8475], ["N", 0.9066, 0.0421, 0.4183], ["O", 0.2694, 0.3989, 0.7849], ["O", 0.8398, 0.3437, 0.7849], ["P", 0.2747, 0.1463, 0.926], ["P", 0.3331, 0.9033, 0.0886], ["P", 0.2094, 0.48, 0.3698], ["O", 0.5416, 0.7438, 0.9963], ["O", 0.3143, 0.2478, 0.9866], ["O", 0.2164, 0.7713, 0.7296], ["N", 0.2372, 0.4743, 0.2477], ["O", 0.085, 0.4509, 0.4005], ["O", 0.3755, 0.059, 0.9127], ["P", 0.3625, 0.491, 0.2081], ["O", 0.8337, 0.2711, 0.1831], ["P", 0.5971, 0.2241, 0.7547], ["P", 0.7518, 0.3621, 0.8744], ["O", 0.8561, 0.7082, 0.1462], ["O", 0.8509, 0.1785, 0.5775], ["O", 0.2637, 0.1855, 0.8042], ["O", 0.2405, 0.5979, 0.4129], ["O", 0.7079, 0.1683, 0.7029], ["P", 0.5956, 0.1846, 0.3345], ["Hf", 0.949, 0.2483, 0.7029], ["O", 0.4528, 0.7798, 0.4135], ["O", 0.7086, 0.6757, 0.6864], ["P", 0.8246, 0.8326, 0.1758], ["O", 0.8874, 0.4372, 0.2962], ["Hf", 0.8096, 0.7525, 0.7947], ["O", 0.153, 0.2082, 0.3587], ["O", 0.2074, 0.9107, 0.1307], ["O", 0.9543, 0.2615, 0.4213], ["P", 0.2075, 0.2916, 0.7465], ["O", 0.9134, 0.9144, 0.1283], ["N", 0.4051, 0.9827, 0.5897], ["O", 0.2262, 0.2747, 0.6301], ["P", 0.9506, 0.6985, 0.5838], ["Hf", 0.5748, 0.9842, 0.1508], ["O", 0.8407, 0.6831, 0.9276], ["O", 0.0861, 0.2985, 0.7808], ["Hf", 0.8155, 0.1495, 0.062], ["O", 0.9358, 0.6747, 0.7027], ["O", 0.3025, 0.653, 0.5991], ["O", 0.1767, 0.0858, 0.9677], ["P", 0.5063, 0.0816, 0.9313], ["Hf", 0.3859, 0.2114, 0.1354], ["O", 0.2685, 0.3874, 0.4427], ["Hf", 0.4015, 0.6225, 0.4529], ["Hf", 0.1294, 0.2974, 0.4926], ["Hf", 0.8048, 0.582, 0.0493], ["O", 0.8727, 0.909, 0.7842], ["O", 0.5188, 0.1624, 0.0256], ["O", 0.0932, 0.7012, 0.5737], ["O", 0.7051, 0.8601, 0.1332], ["Hf", 0.3987, 0.7159, 0.7426], ["O", 0.7458, 0.4818, 0.913], ["O", 0.6552, 0.5808, 0.1079], ["P", 0.9112, 0.0008, 0.8602], ["N", 0.5548, 0.9608, 0.9749], ["N", 0.901, 0.8122, 0.5415], ["O", 0.9129, 0.4499, 0.1029], ["O", 0.0466, 0.1466, 0.5584], ["Hf", 0.9039, 0.4375, 0.4567], ["O", 0.4184, 0.3703, 0.1873], ["O", 0.1545, 0.5648, 0.7161], ["O", 0.4153, 0.8213, 0.162], ["O", 0.3878, 0.0293, 0.1375], ["O", 0.594, 0.7211, 0.2791], ["O", 0.7674, 0.2759, 0.9632], ["O", 0.5564, 0.9322, 0.3059], ["P", 0.1866, 0.6787, 0.6537], ["O", 0.0078, 0.9496, 0.9257], ["O", 0.3209, 0.5931, 0.8301], ["O", 0.139, 0.5112, 0.914], ["O", 0.624, 0.4885, 0.6533], ["O", 0.5358, 0.6183, 0.7915], ["O", 0.4533, 0.8375, 0.8355]]}, "run_times": ["r²SCAN and HSE06 on the channel's crystal in our DFT code (8 atoms): 8 s on 16 vCPUs (Intel Xeon).", "melt, quench and vibrations of the glass with PET-MAD, 6 runs (112 atoms): 1,265 to 1,587 s each on 4 vCPUs (AMD EPYC, Intel Xeon).", "r²SCAN relaxation of the glass in our DFT code, 5 runs (112 atoms): 428 to 1,208 s each on 16 vCPUs (Intel Xeon).", "levels of the glass in our DFT code, once with HSE06 and twice with dielectric-dependent PBE0, 5 runs (112 atoms): 635 to 1,369 s each on 16 vCPUs (Intel Xeon).", "r²SCAN relaxation of the glass in our DFT code, with no result: 1,023 s on 16 vCPUs (Intel Xeon).", "melt and quench of the insulator on the channel with PET-MAD, 10 runs (275 atoms): 867 to 1,496 s each on 16 vCPUs (AMD EPYC, Intel Xeon).", "r²SCAN relaxation of the stack in our DFT code, 10 runs (371 atoms): 258 to 709 s each on 16 vCPUs (Intel Xeon)."]}